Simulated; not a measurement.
{"formula": "HfS", "space_group": "P6_3/mmc", "property": "plasma frequency and Fermi velocity", "method": {"name": "r²SCAN", "program": "The DFT code and BoltzTraP2 26.3.1", "known_error": "In our tests on 28 metals, its plasma frequencies missed the measured ones by 13% in the median and were mostly too high, most of all in the magnets Fe and FeSn, at 1.7 and 2.6 times the measured."}, "notes": ["BoltzTraP2 interpolated the bands from 1470 irreducible k-points. The sums over the Fermi surface are at 300 K, without spin–orbit coupling. The plasma frequency is Drude's, unscreened. All electrons are taken to have one mean free path λ, which isn't calculated. Correlations that make electrons heavier are left out."], "structure": {"cell": {"a": 3.331, "c": 7.056}, "sites": [["Hf", "2a", 0, 0, 0], ["S", "2c", "1/3", "2/3", 0.25]], "relaxed_in": "r²SCAN", "starting_structure": "a calculated one from the Alexandria database"}, "values": {"plasma_frequency_eV": 3.88, "rms_fermi_velocity_1e5_m_per_s": 5.32, "resistivity_times_mean_free_path_1e-16_ohm_m2": 21.1, "lowest_plasma_frequency_eV": 3.88, "highest_plasma_frequency_eV": 3.9, "resistivity_times_mean_free_path_along_best_axis_1e-16_ohm_m2": 20.3, "resistivity_times_mean_free_path_along_worst_axis_1e-16_ohm_m2": 23.0}, "ground_state": {"method": "r²SCAN", "program": "dft", "energy_above_hull_meV_per_atom": 144, "magnetic_order": "none"}, "notes_on_the_results": {"notes": ["The plasma frequency is 3.88 eV in the ab plane and 3.90 along c, with a root mean square of 3.88. On their own k-mesh, these sums have 0.35 states per eV and atom at the Fermi level.", "The resistivity times λ is 20.3 × 10⁻¹⁶ Ω m² in the ab plane and 23.0 along c, with a harmonic mean of 21.1.", "The remaining notes are on the crystal's structure and ground state.", "The crystal lies 144 meV per atom above another structure of this formula, one from the Materials Project in space group P-6m2."]}, "run_times": {"this_property": ["r²SCAN single point with band energies, 6 runs (4 atoms, 864 k-points): from 15 s (bands at 96 k-points) to 26 s (bands at 560 k-points) on 4 vCPUs (Intel Xeon), summing to 2.0 min.", "r²SCAN single point with band energies (4 atoms, 864 k-points, bands at 1,470 k-points): 16 s on 16 vCPUs (Intel Xeon).", "BoltzTraP2, band interpolation and Boltzmann transport, 4 runs (4 atoms): from 8 s (3 bands, 96 irreducible k-points) to 25 s (4 bands, 1,470 irreducible k-points) on 4 vCPUs (AMD EPYC), summing to 55 s.", "Together these used 16 vCPU-minutes."]}}